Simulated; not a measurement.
{"formula": "Sc3Mn2RhSi3", "space_group": "Amm2", "property": "relaxed structure and formation energy", "method": {"name": "r²SCAN", "program": "dft", "known_error": "On magnetic metals in our tests, it missed measured formation enthalpies by 0.08 eV per atom and volumes by 2% on average. Its competing phases and elements may have used any of our builds. Put on one zero, their energies agreed within 0.13 meV per atom in nine of ten, but about one magnetic run in fifty ended in another state."}, "notes": ["A learned potential took the relaxation's first steps, and DFT finished it. No distortion of lower symmetry was looked for, except any that an order of spins or orbitals brings, so the crystal may be unstable against one.", "The hull is built from a list of measured and predicted phases of these elements, in the same method. Most of those were relaxed by a learned potential and then loosely by DFT, which in a few left the potential's cell as it was.", "In our tests the cohesive energies of 22 transition metals missed by 0.4 eV per atom on average, and a compound carries its elements' errors in proportion.", "The states at the Fermi level are averaged over about 0.1 eV.", "A label such as Sc1 counts that element's sites, in the structure's order.", "The formation energy is relative to hcp Sc (ferromagnetic in r²SCAN, unlike the real metal; the moments lower that metal by about 40 meV per Sc atom), antiferromagnetic δ-Mn (lower in r²SCAN than its usual form), fcc Rh and diamond Si.", "Our list of phases has no other structure of this formula, so none was compared.", "r²SCAN can give a metal moments that are too large, or that the real one lacks, and can choose the wrong order."], "caution": "Some of these results are doubtful; see the notes after them.", "structure": {"cell": {"a": 3.97, "b": 11.423, "c": 6.481}, "sites": [["Sc", "2a", 0, 0, 0], ["Sc", "4d", 0, 0.2117, 0.3531], ["Mn", "4e", 0.5, 0.1183, 0.6822], ["Rh", "2b", 0.5, 0, 0.3203], ["Si", "2a", 0, 0, 0.5537], ["Si", "4e", 0.5, 0.1649, 0.0676]], "relaxed_in": "r²SCAN", "before_relaxation": {"source": "a calculated one from the Open Quantum Materials Database", "space_group": "Amm2", "cell": {"a": 3.795, "b": 11.284, "c": 6.594}, "sites": [["Sc", "2a", 0, 0, 0], ["Sc", "4d", 0, 0.2082, 0.3682], ["Mn", "4e", 0.5, 0.1172, 0.7041], ["Rh", "2b", 0.5, 0, 0.3395], ["Si", "2a", 0, 0, 0.5849], ["Si", "4e", 0.5, 0.1679, 0.0774]]}}, "values": {"formation_energy_eV_per_atom": -0.841, "energy_above_hull_meV_per_atom": 3, "cohesive_energy_eV_per_atom": 5.06, "band_gap_eV": 0.0, "states_at_fermi_level_per_eV_per_atom": 0.45, "unenhanced_sommerfeld_coefficient_mJ_per_K2_per_mol_of_atoms": 1.06, "density_g_per_cm3": 4.88, "volume_Å3_per_atom": 16.33, "magnetic_order": "antiferromagnetic", "kind_of_order_is_decided_in_this_method": true, "net_moment_μB_per_formula_unit": 0.0, "dimensions_of_bonding": 3, "is_polar": true, "nearest_neighbours_Å": {"Rh–Si": 2.5, "Mn–Si": 2.54, "Sc–Si": 2.75}, "neighbours": {"Sc1": "5 Si (4 at 2.77 and 1 at 2.89 Å), 2 Rh at 2.87 Å, 4 Mn at 3.16 Å and 4 Sc (2 at 3.33 and 2 at 3.43 Å)", "Sc2": "5 Si (1 at 2.75, 2 at 2.77 and 2 at 2.80 Å), 4 Mn (2 at 2.99 and 2 at 3.10 Å), 2 Rh at 3.14 Å and 4 Sc (1 at 3.33, 2 at 3.36 and 1 at 3.43 Å)", "Mn": "4 Si (2 at 2.54, 1 at 2.55 and 1 at 2.58 Å), 1 Mn at 2.70 Å, 1 Rh at 2.71 Å and 6 Sc (2 at 2.99, 2 at 3.10 and 2 at 3.16 Å)", "Rh": "4 Si at 2.50 Å, 2 Mn at 2.71 Å and 6 Sc (2 at 2.87 and 4 at 3.14 Å)", "Si1": "2 Rh at 2.50 Å, 4 Mn at 2.54 Å and 3 Sc (2 at 2.75 and 1 at 2.89 Å)", "Si2": "1 Rh at 2.50 Å, 2 Mn at 2.55 and 2.58 Å and 6 Sc (4 at 2.77 and 2 at 2.80 Å)"}, "shortest_distances_of_other_pairs_Å": {"Si–Si": 3.77, "Rh–Rh": 3.97}, "lowest_mixture_of_other_formulas": [{"formula": "ScMnSi", "space_group": "Pnma", "share_of_atoms": 0.667, "formation_energy_eV_per_atom": -0.679, "structure_is_by_analogy": true}, {"formula": "ScRhSi", "space_group": "Pnma", "share_of_atoms": 0.333, "formation_energy_eV_per_atom": -1.174, "structure_is_from": "the Materials Project"}], "energy_above_that_mixture_meV_per_atom": 3}, "notes_on_the_results": {"notes": ["In its magnetic order, a distortion shifts atoms by up to 0.02 Å, which is averaged out in the structure that is given."]}, "run_times": {"relaxation_and_ground_state": ["The learned potential PET-OMat, first guess at the structure, which DFT may not use (9 atoms): 8 s on 4 vCPUs (AMD EPYC).", "r²SCAN single point, 4 runs (9 atoms, spin-polarised): from 16 s (60 k-points) to 27 s (360 k-points, light settings) on 4 vCPUs (AMD EPYC), summing to 88 s.", "r²SCAN single point, 13 runs (spin-polarised): from 12 s (9 atoms, 288 k-points, light settings) to 99 s (36 atoms, 162 k-points) on 16 vCPUs, summing to 6.6 min.", "r²SCAN relaxation, 4 runs (spin-polarised): from 22 s (9 atoms, 288 k-points, 6 steps) to 2.3 min (36 atoms, 84 k-points, 6 steps) on 16 vCPUs (AMD EPYC), summing to 4.0 min.", "r²SCAN single point with band energies (36 atoms, 162 k-points, bands at 114 k-points, spin-polarised): 4.8 min on 16 vCPUs (Intel Xeon).", "Together these used 4.2 vCPU-hours."]}}